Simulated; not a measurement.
{"material": "amorphous In₅₆Zn₂₈Al₁₆ oxide", "nominal_atomic_percent": {"Al": 6.78, "In": 23.73, "O": 57.63, "Zn": 11.86}, "how_its_cells_were_made": "The learned potential PET-MAD-S 1.6 cooled 6 melts of about 98 atoms (starting temperature 3200 to 3500 K) at 71 to 220 K/ps, with its pressure corrected to DFT's, to 45% of their starting temperature, and then to 300 K in a few ps. VASP, in r²SCAN+rVV10 without spin, then relaxed each glass's atoms and volume at 0 K. Springs kept the hot anions from pairing. So fast a quench leaves more disorder than a real glass has, and the composition may really crystallise or unmix.", "cell": "Number 4 of 6. One cell's values scatter about the glass's.", "atoms_in_the_cell": {"Al": 7, "In": 23, "O": 57, "Zn": 12}, "structure": {"method": "A learned potential's quench, last relaxed in r²SCAN+rVV10 by our DFT code.", "cubic_cell_side_angstrom": 10.768, "positions_angstrom": {"Al": [[0.47, 8.46, 9.2], [5.61, 4.68, 2.29], [0.36, 8.72, 4.06], [10.74, 3.42, 3.11], [7.45, 10.17, 8.67], [3.98, 4.25, 10.38], [8.53, 2.23, 1.61]], "In": [[1.23, 2.58, 0.3], [3.22, 7.43, 4.72], [9.38, 2.02, 9.48], [9.49, 0.36, 3.83], [9.3, 3.24, 5.97], [7.17, 4.96, 8.48], [6.35, 2.29, 3.77], [2.85, 10.08, 7.36], [10.24, 10.75, 7.13], [6.48, 7.93, 3.46], [5.81, 2.14, 0.17], [4.46, 10.57, 4.3], [8.64, 5.6, 3.58], [10.19, 5.04, 8.6], [9.14, 7.68, 6.48], [1.92, 2.62, 7.93], [4.17, 5.54, 7.31], [8.36, 7.88, 0.35], [5.19, 2.26, 7.51], [5.09, 7.85, 9.54], [3.32, 10.71, 10.25], [0.99, 5.58, 5.62], [6.01, 8.18, 6.55]], "O": [[2.31, 4.0, 9.68], [1.4, 3.59, 2.12], [1.74, 8.09, 3.2], [10.16, 1.49, 1.28], [6.23, 9.55, 4.92], [7.85, 1.99, 0.02], [9.46, 6.62, 1.82], [4.43, 8.33, 3.21], [2.55, 5.3, 4.17], [8.64, 3.35, 8.03], [3.53, 1.14, 8.37], [4.17, 8.83, 0.35], [5.09, 0.67, 2.53], [9.22, 3.77, 2.22], [10.37, 4.64, 4.37], [5.37, 0.24, 10.44], [2.48, 6.65, 6.61], [1.96, 9.43, 9.15], [10.32, 3.89, 10.32], [7.23, 8.88, 1.8], [3.02, 9.54, 5.37], [9.09, 0.06, 8.89], [4.58, 9.0, 7.85], [10.71, 2.06, 4.21], [4.28, 5.06, 1.22], [3.71, 2.57, 0.52], [6.55, 3.26, 1.82], [0.42, 3.98, 6.97], [5.51, 1.41, 5.47], [6.72, 5.96, 2.66], [10.53, 8.77, 7.64], [5.05, 6.61, 5.48], [8.85, 1.07, 5.87], [10.23, 9.46, 2.7], [1.98, 0.49, 1.0], [0.66, 1.62, 9.29], [6.03, 6.68, 8.06], [3.0, 1.65, 4.06], [7.78, 7.07, 4.91], [1.35, 0.87, 6.8], [5.45, 3.64, 9.48], [7.92, 1.22, 2.92], [10.63, 7.33, 5.03], [3.94, 5.96, 9.44], [8.19, 5.92, 10.12], [0.12, 10.12, 5.09], [7.73, 3.86, 4.7], [5.92, 4.2, 6.95], [1.95, 6.61, 1.03], [7.78, 9.21, 7.12], [8.87, 5.8, 7.21], [0.53, 6.7, 9.16], [3.38, 3.55, 6.72], [6.57, 0.75, 7.95], [7.04, 8.85, 9.78], [10.41, 8.76, 0.02], [5.05, 4.01, 3.86]], "Zn": [[0.12, 10.46, 1.05], [2.53, 5.16, 2.23], [3.19, 7.98, 1.74], [5.8, 9.97, 1.21], [1.45, 0.94, 4.87], [9.24, 5.0, 0.68], [0.37, 7.55, 1.58], [6.24, 5.05, 5.21], [7.06, 0.26, 6.09], [2.08, 6.03, 9.95], [3.37, 3.51, 4.73], [3.29, 1.58, 2.15]]}}, "density": {"method": "The volume that VASP's r²SCAN+rVV10 gave after the learned potential's quench.", "known_error": "It was 4% from the measured density (root mean square) in 45 oxide glasses and dense films.", "g_per_cm3": 6.02}, "thermal_conductivity": {"method": "Calculated by the harmonic theory of Allen and Feldman, in r²SCAN+rVV10 without spin, by our plane-wave PAW DFT code. That relaxed the cell's atoms again at its volume, to 0.003 eV/Å, and found its force constants by perturbation theory, at 500 eV and Γ. They were interpolated to 4×4×4 wavevectors, with the long-ranged forces of the Born charges. A mode's diffusivity sums its couplings to the others by the heat flux, and we gave that sum's delta function a Gaussian's standard deviation of 1.1 meV, which is four spacings of the lower half of the modes. The modes have Bose–Einstein statistics, and the structure is frozen at every temperature. Anharmonicity, the long free paths of sound waves, any electrons' heat and a film's interfaces are left out.", "known_error": "It usually reads low, and it failed its check on films. For about 55 bulk oxide glasses at room temperature, it gave a median 0.8 of the measured value, and 0.65 to 1.1 for eight in ten. About a quarter of those were measured as diffusivities, which we multiplied by our own heat capacities. For 19 oxide and nitride films the median was 0.8 too, but that range was 0.5 to 1.6, and it predicted the changes between one laboratory's films no better than assuming none. In–Zn and In–Ga–Zn oxides read 0.45 to 0.75, and no oxide of Hf or Zr could be checked. Other temperatures are nearly unchecked, and the cold values can be much lower still, as Si₃N₄'s was at 100 K.", "cautions": ["Some of these results are doubtful; see the notes after them."], "at_300_k_w_per_m_k": 0.774, "along_x_y_and_z_at_300_k_w_per_m_k": [0.793, 0.736, 0.794], "by_temperature_w_per_m_k": {"100 K": 0.438, "150 K": 0.573, "200 K": 0.666, "250 K": 0.73, "300 K": 0.774, "400 K": 0.827, "500 K": 0.856, "600 K": 0.873}, "notes_on_the_results": {"cautions": ["In this cell, some interpolated modes away from Γ are imaginary, and are left out."]}}, "dielectric_response": {"method": "Perturbation theory in r²SCAN+rVV10 by our DFT code, on a shifted 2×2×2 mesh, with the ions' part from the harmonic modes at Γ. One soft mode can dominate that part in a cell.", "known_error": "These weren't themselves checked against measurements. In 356 oxide cells both constants were a median 2% above those of a method in VASP, whose static constant erred by about 25% against measured oxides. That one was 1.6 to 1.8 times too high for five of nine films with much La or Zr, and only 0.4 to 0.6 of the four highest measured constants, those of Nb₂O₅, SrTa₂O₆, LaLuO₃ and a bismuth borate.", "electronic_dielectric_constant": 4.12, "static_dielectric_constant": 51.8, "mean_born_charges_e": {"Al": 2.78, "In": 3.2, "O": -2.08, "Zn": 2.1}}, "notes_on_the_results": {"remarks": ["1 of the 6 melts showed Bragg peaks at first, and ended amorphous only when cooled again, faster."]}, "run_times": ["r²SCAN+rVV10 relaxation, perturbation theory with a field and Allen–Feldman sums in our DFT code (99 atoms): 641 s on 16 vCPUs (AMD EPYC)."]}